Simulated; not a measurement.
{"material": "amorphous Hf₀.₈Mg₀.₂O₁.₁N₀.₄₇ on GaN", "family": "amorphous insulators on GaN and silicon carbide", "design": {"channel": "GaN", "host": "Hf", "guest": "Mg", "share": 0.2, "nitrogen": 0.3}, "what": "one cell of amorphous Hf₀.₈Mg₀.₂O₁.₁N₀.₄₇", "formula": "Hf32Mg8N18O45", "method": "Quenched from the melt with the learned potential PET-MAD, which also gave the vibrations, and relaxed with its cell in r²SCAN (our DFT code). The gap with vibrations is from one snapshot, so its difference from the gap at rest is noisy. A gap is at Γ. It passes over one filled level for every 20 anions, and up to as many empty ones that are spread over fewer than ten atoms. The optical permittivity is from r²SCAN in VASP.", "check_against_measurements": {"summary": "Barriers for holes were compared with 18 photoemission values from three groups, mostly of simple oxides on GaN. A change of insulator within one group's values was 0.63 eV off, against 1.03 eV for predicting no change, but among the metal oxides alone it was hardly better than predicting no change. Barriers for electrons failed the same check (1.6 eV off, no better than no change), and oxynitrides, the interface's own dipole and the other properties are unchecked.", "properties": {"barrier for holes": {"bar": "missed, with an error in a change of 0.63 eV, where 0.5 was allowed and predicting no change gives 1.03", "least_change_taken_as_resolved": "0.65 eV"}}, "failed": {"barrier for electrons": "an error in a change of 1.63 eV, against a bar of 0.50 and 1.60 for predicting no change"}}, "known_limit": "Against 12 measured cases on GaN and SiC, ten of this method's conduction edges were within about 0.8 eV, as often high as low. MgO's was about 3 eV too low, and that of an oxide of Al and Ti 1.5 eV too high. So a change in the barrier for electrons between insulators was no better than predicting none.", "caveats": ["By our own rule, a cell is partly crystallised if its cations' strongest Bragg peak is over half a perfect crystal's. Glassy ones have 0.15 to 0.4 of it, and some lie between.", "The hybrid's gaps of these glasses can miss those of real films by about 2 eV either way. Silica's is 9.9 eV against a measured 8.9 (Afanas'ev and Stesmans, 2000), and MgO's barriers on GaN are 2.3 eV for holes and 0.1 for electrons, against a measured 1.2 and 2.8 (Supardan and colleagues, 2019)."], "quench_ps": 14.1, "partly_crystallised": false, "density_g_cm3": 8.779, "optical_permittivity_zz": 4.805, "gap_ev": {"r2scan": 3.489, "hse06": 4.339, "dielectric_dependent_pbe0": 4.75, "dielectric_dependent_pbe0_with_vibrations": 4.473}, "cations": {"Hf": {"anions_around": 6.094, "median_bond_angstrom": 2.132}, "Mg": {"anions_around": 5.0, "median_bond_angstrom": 2.077}}, "largest_force_left_ev_angstrom": 0.028, "structure_from_learned_potential": {"lattice_angstrom": [[10.939, 0.0, 0.0], [0.0, 10.939, 0.0], [0.0, 0.0, 10.939]], "sites_fractional": [["O", 0.2644, 0.8371, 0.3493], ["Hf", 0.0176, 0.4908, 0.2789], ["Hf", 0.8686, 0.9338, 0.7746], ["Hf", 0.8109, 0.82, 0.3193], ["O", 0.5402, 0.0417, 0.9074], ["O", 0.5748, 0.2899, 0.7702], ["O", 0.1434, 0.3305, 0.3116], ["Hf", 0.1814, 0.2767, 0.5078], ["Hf", 0.4831, 0.8797, 0.8042], ["Mg", 0.862, 0.4327, 0.4822], ["O", 0.7425, 0.7733, 0.4956], ["N", 0.6798, 0.2533, 0.3544], ["Hf", 0.2029, 0.3036, 0.936], ["Hf", 0.4488, 0.1273, 0.0493], ["O", 0.7734, 0.5513, 0.5848], ["O", 0.099, 0.414, 0.8092], ["O", 0.8248, 0.6025, 0.9928], ["O", 0.6847, 0.6794, 0.2769], ["Hf", 0.6887, 0.4166, 0.709], ["O", 0.0396, 0.6318, 0.9308], ["Hf", 0.7116, 0.6824, 0.8671], ["Hf", 0.1215, 0.7482, 0.2747], ["O", 0.2491, 0.676, 0.5811], ["O", 0.7406, 0.9809, 0.3881], ["N", 0.3827, 0.5275, 0.0701], ["Mg", 0.4175, 0.3617, 0.6815], ["O", 0.3555, 0.369, 0.8552], ["Mg", 0.6108, 0.6266, 0.5332], ["O", 0.7667, 0.1313, 0.1462], ["Hf", 0.0721, 0.9712, 0.4854], ["N", 0.9903, 0.8296, 0.3895], ["O", 0.5525, 0.4376, 0.5673], ["Hf", 0.7875, 0.1564, 0.4824], ["N", 0.2374, 0.9297, 0.596], ["O", 0.8137, 0.0584, 0.921], ["N", 0.5144, 0.7811, 0.6443], ["N", 0.4876, 0.9205, 0.4206], ["Hf", 0.221, 0.6207, 0.9965], ["O", 0.2647, 0.1225, 0.9117], ["O", 0.4414, 0.7411, 0.1684], ["N", 0.377, 0.2293, 0.5538], ["Mg", 0.7862, 0.5747, 0.173], ["Hf", 0.2776, 0.0612, 0.733], ["O", 0.0414, 0.8922, 0.8781], ["Mg", 0.3133, 0.5427, 0.4486], ["O", 0.683, 0.947, 0.733], ["Hf", 0.5086, 0.3092, 0.426], ["O", 0.9784, 0.5679, 0.44], ["O", 0.2522, 0.6476, 0.8235], ["Hf", 0.515, 0.5927, 0.2356], ["O", 0.4491, 0.152, 0.3277], ["N", 0.9607, 0.6528, 0.197], ["Hf", 0.3715, 0.0681, 0.4715], ["N", 0.1306, 0.4494, 0.0598], ["O", 0.1423, 0.1799, 0.6707], ["N", 0.1527, 0.786, 0.0888], ["O", 0.6345, 0.4871, 0.1331], ["N", 0.064, 0.0729, 0.1082], ["N", 0.2967, 0.2547, 0.1071], ["Hf", 0.967, 0.2668, 0.7128], ["N", 0.2006, 0.0992, 0.4036], ["N", 0.5496, 0.9932, 0.1458], ["O", 0.4493, 0.0302, 0.6857], ["O", 0.3017, 0.0086, 0.1407], ["O", 0.0227, 0.2312, 0.9018], ["Hf", 0.9153, 0.1567, 0.0354], ["Hf", 0.5071, 0.4242, 0.9626], ["Hf", 0.4189, 0.897, 0.2404], ["Hf", 0.1643, 0.7911, 0.7231], ["N", 0.6115, 0.5289, 0.8412], ["O", 0.1957, 0.5778, 0.2994], ["Hf", 0.1781, 0.9538, 0.9957], ["Mg", 0.1737, 0.5309, 0.6935], ["O", 0.4605, 0.6521, 0.4194], ["Hf", 0.6307, 0.9133, 0.5495], ["O", 0.9594, 0.1063, 0.4532], ["Hf", 0.691, 0.9552, 0.0246], ["O", 0.8864, 0.1024, 0.6929], ["O", 0.8704, 0.3412, 0.0642], ["Hf", 0.9653, 0.4601, 0.9417], ["Mg", 0.6047, 0.1187, 0.7461], ["O", 0.6356, 0.102, 0.5635], ["Hf", 0.375, 0.7897, 0.5163], ["N", 0.425, 0.4353, 0.3199], ["O", 0.8164, 0.8342, 0.9324], ["O", 0.5887, 0.8033, 0.9381], ["O", 0.8173, 0.8774, 0.1474], ["O", 0.0203, 0.3511, 0.5554], ["O", 0.8549, 0.3954, 0.8033], ["Hf", 0.1896, 0.1482, 0.2214], ["O", 0.0421, 0.6506, 0.685], ["O", 0.8455, 0.4293, 0.287], ["O", 0.9931, 0.8768, 0.6365], ["Hf", 0.9542, 0.7551, 0.0328], ["Hf", 0.2862, 0.4187, 0.1902], ["Hf", 0.9099, 0.6925, 0.5724], ["N", 0.2947, 0.8964, 0.8428], ["N", 0.5634, 0.2702, 0.0585], ["O", 0.7992, 0.3026, 0.5927], ["Mg", 0.6223, 0.0805, 0.2875], ["O", 0.2632, 0.4302, 0.5772], ["O", 0.8132, 0.7428, 0.728], ["Hf", 0.7125, 0.3118, 0.1741]]}, "structure_after_r2scan": {"lattice_angstrom": [[10.707, 0.16, -0.109], [0.16, 11.255, -0.031], [-0.109, -0.031, 10.8]], "sites_fractional": [["O", 0.2397, 0.8498, 0.361], ["Hf", 0.0141, 0.4882, 0.2774], ["Hf", 0.8704, 0.9327, 0.7689], ["Hf", 0.8068, 0.8147, 0.3119], ["O", 0.5475, 0.0467, 0.909], ["O", 0.5758, 0.296, 0.7723], ["O", 0.1444, 0.3288, 0.3142], ["Hf", 0.1868, 0.2793, 0.5086], ["Hf", 0.4858, 0.889, 0.8052], ["Mg", 0.8562, 0.4268, 0.4808], ["O", 0.7342, 0.7615, 0.4823], ["N", 0.6979, 0.2529, 0.3552], ["Hf", 0.2039, 0.2995, 0.9351], ["Hf", 0.4474, 0.1286, 0.0526], ["O", 0.7753, 0.5496, 0.5898], ["O", 0.0918, 0.4124, 0.8114], ["O", 0.8204, 0.6085, 0.984], ["O", 0.6714, 0.69, 0.2521], ["Hf", 0.6886, 0.4201, 0.7118], ["O", 0.0428, 0.6316, 0.9329], ["Hf", 0.7039, 0.6881, 0.8543], ["Hf", 0.1187, 0.7367, 0.2794], ["O", 0.254, 0.6748, 0.5868], ["O", 0.7426, 0.9735, 0.3878], ["N", 0.3848, 0.522, 0.0753], ["Mg", 0.4155, 0.3669, 0.6821], ["O", 0.3517, 0.3734, 0.8576], ["Mg", 0.607, 0.6288, 0.5376], ["O", 0.7661, 0.1318, 0.1382], ["Hf", 0.085, 0.954, 0.4741], ["N", 0.9837, 0.8109, 0.3954], ["O", 0.5513, 0.4472, 0.5668], ["Hf", 0.7959, 0.1474, 0.4909], ["N", 0.2318, 0.9193, 0.6092], ["O", 0.8225, 0.0554, 0.9149], ["N", 0.5172, 0.7852, 0.6488], ["N", 0.482, 0.9164, 0.4241], ["Hf", 0.2259, 0.6232, 0.0061], ["O", 0.282, 0.1252, 0.9148], ["O", 0.4078, 0.7394, 0.1683], ["N", 0.3891, 0.2483, 0.5432], ["Mg", 0.7781, 0.5774, 0.1631], ["Hf", 0.2655, 0.0554, 0.7382], ["O", 0.0407, 0.8895, 0.8774], ["Mg", 0.3192, 0.5431, 0.458], ["O", 0.6789, 0.9538, 0.7294], ["Hf", 0.5212, 0.3178, 0.4261], ["O", 0.9794, 0.5582, 0.4425], ["O", 0.2579, 0.6472, 0.833], ["Hf", 0.5046, 0.5952, 0.2286], ["O", 0.4661, 0.1563, 0.3232], ["N", 0.9552, 0.6501, 0.1958], ["Hf", 0.3971, 0.0842, 0.4732], ["N", 0.1307, 0.4494, 0.0633], ["O", 0.1516, 0.1909, 0.6762], ["N", 0.1443, 0.7878, 0.0944], ["O", 0.6315, 0.4833, 0.1266], ["N", 0.0636, 0.0732, 0.1125], ["N", 0.2915, 0.2506, 0.1122], ["Hf", 0.9648, 0.2657, 0.713], ["N", 0.2144, 0.102, 0.4147], ["N", 0.5532, 0.9854, 0.1474], ["O", 0.4378, 0.0432, 0.6869], ["O", 0.3015, 0.009, 0.1488], ["O", 0.0317, 0.2166, 0.8948], ["Hf", 0.9179, 0.1592, 0.0297], ["Hf", 0.5119, 0.4235, 0.963], ["Hf", 0.4222, 0.8959, 0.2397], ["Hf", 0.1634, 0.7878, 0.7302], ["N", 0.6095, 0.5337, 0.8404], ["O", 0.1968, 0.5718, 0.3014], ["Hf", 0.1755, 0.948, 0.0054], ["Mg", 0.1742, 0.5317, 0.7051], ["O", 0.4556, 0.6575, 0.4171], ["Hf", 0.6348, 0.9075, 0.5442], ["O", 0.9634, 0.0855, 0.4415], ["Hf", 0.6974, 0.9599, 0.0206], ["O", 0.886, 0.1017, 0.6824], ["O", 0.8782, 0.3391, 0.0664], ["Hf", 0.9658, 0.4687, 0.9443], ["Mg", 0.6012, 0.125, 0.7421], ["O", 0.6273, 0.0969, 0.5525], ["Hf", 0.3679, 0.7938, 0.5197], ["N", 0.433, 0.4403, 0.3211], ["O", 0.8123, 0.8349, 0.9238], ["O", 0.5852, 0.8061, 0.9384], ["O", 0.8287, 0.8801, 0.1433], ["O", 0.0125, 0.3388, 0.5494], ["O", 0.8533, 0.3875, 0.8115], ["Hf", 0.1887, 0.1481, 0.2287], ["O", 0.0416, 0.652, 0.6887], ["O", 0.8367, 0.4396, 0.2838], ["O", 0.9921, 0.8743, 0.6303], ["Hf", 0.9502, 0.7553, 0.0321], ["Hf", 0.288, 0.4125, 0.1932], ["Hf", 0.9114, 0.6904, 0.5655], ["N", 0.2944, 0.8986, 0.8539], ["N", 0.5599, 0.2692, 0.0607], ["O", 0.7919, 0.2988, 0.5967], ["Mg", 0.6395, 0.086, 0.2775], ["O", 0.2566, 0.4339, 0.5819], ["O", 0.8078, 0.7507, 0.7168], ["Hf", 0.7171, 0.3145, 0.174]]}, "run_times": ["r²SCAN and HSE06 on the channel's crystal in our DFT code (4 atoms): 11 s on 16 vCPUs (Intel Xeon).", "melt, quench and vibrations of the glass with PET-MAD, 6 runs (103 atoms): 2,665 to 5,043 s each on 4 vCPUs (AMD EPYC).", "r²SCAN relaxation of the glass in our DFT code, 6 runs (103 atoms): 160 to 564 s each on 16 vCPUs (AMD EPYC, Intel Xeon).", "levels of the glass in our DFT code, once with HSE06 and twice with dielectric-dependent PBE0, 6 runs (103 atoms): 505 to 885 s each on 16 vCPUs (AMD EPYC, Intel Xeon).", "melt and quench of the insulator on the channel with PET-MAD, 10 runs (291 atoms): 1,194 to 2,089 s each on 16 vCPUs (AMD EPYC).", "r²SCAN relaxation of the stack in our DFT code, 10 runs (381 atoms): 440 to 851 s each on 16 vCPUs (AMD EPYC, Intel Xeon)."]}